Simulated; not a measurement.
{"formula": "Te2SeO7", "space_group": "Pmn2_1", "property": "point defect", "of": {"defect": "interstitial Cu"}, "method": {"name": "HSE06 supercell at one k-point, with the atoms held where r²SCAN+rVV10 left them after a search in PBEsol, and corrected for its size", "program": "VASP 6.6.1, with our DFT code for the band gap and the permittivities, and pydefect 0.10.1 for the correction"}, "notes": ["Charges from +3 to −3 were calculated, in a supercell of 80 atoms whose images lie 11.3 Å apart. There, at one mean-value k-point, away from Γ, VASP relaxed 16 defect structures with PBEsol, and then, with r²SCAN+rVV10, the best at each charge that the defect held. A relaxation stops, often at its first step in the second functional, once it is predicted to gain under 4 meV more in the first or 8 meV in the second, and that gain is counted. One that runs out of steps may have up to 50 meV left. The size correction (after Kumagai and Oba) uses a static permittivity of 12.2 to 15.3 by axis.", "The study in r²SCAN has these doubts. A charge more negative than −1 would be unusual for this defect, and isn't counted. Its last electrons may be trapped on the host's atoms beside it. Whether a charge more negative than −1 is stable isn't known, since that turns on an energy that this method can't give. The hybrid ran only on its structures, so a level beside a charge of −2 isn't settled here either.", "Where Cu has a partly filled d or f shell, its levels are less sure, since its structures and spins come from semilocal functionals, and a hybrid too can misplace such a shell.", "Each charge's spin was chosen at a k-point that splits degenerate levels, and in PBEsol unless another came close there, so a higher one may be the true one. Only its likeliest places were calculated, so a lower one may have been missed. Only the nearest neighbours are listed, so longer bonds may be left out.", "The remaining notes are on the crystal's structure and ground state.", "The gap in r²SCAN+rVV10 is typically 20 to 30% too narrow, by our tests."], "caution": "Some of these results are doubtful; see the notes after them.", "structure": {"cell": {"a": 8.577, "b": 7.371, "c": 4.768}, "sites": [["Te", "4b", 0.2062, 0.1709, 0], ["Se", "2a", 0, 0.4595, 0.4315], ["O", "2a", 0, 0.103, 0.1293], ["O", "2a", 0, 0.3027, 0.6792], ["O", "2a", 0, 0.6649, 0.5561], ["O", "4b", 0.1588, 0.431, 0.2363], ["O", "4b", 0.2147, 0.9165, 0.8469]], "relaxed_in": "r²SCAN+rVV10", "starting_structure": "a calculated one from the Open Quantum Materials Database"}, "values": {"host_band_gap_eV": 4.55, "stable_charges": null, "transition_levels": [{"charges": "+2/0", "above_valence_band_eV": null, "below_conduction_band_eV": null}, {"charges": "0/-1", "above_valence_band_eV": 2.13, "below_conduction_band_eV": 2.42}]}, "ground_state": {"method": "r²SCAN+rVV10", "program": "our DFT code", "energy_above_hull_meV_per_atom": 37, "magnetic_order": "none"}, "notes_on_the_results": {"notes": ["VASP then ran HSE06 on seven of the defect's structures and on the perfect cell, with the atoms held. Those are the states that were stable in r²SCAN or might become so, with any other spin that lay lowest in PBEsol but that neither of the two could hold, and the hybrid hasn't tested any other charge. The valence-band top is the perfect cell's highest level, moved by r²SCAN's step from its k-point to the true top, and the gap of 4.5 eV is HSE06's by our DFT code. These values leave out spin–orbit coupling, which narrows the ground state's gap by 0.04 eV.", "At a charge of +1 it was run only without spin, between two states that have spin. So a lower state there may have been missed, and the level that skips it isn't settled.", "As the Fermi level rises through the gap, the defect's charge seems to go from +2 to 0, then −1, then −2, then −3. (+2/0) isn't settled, and came out 1.72 eV above the valence-band top and 2.83 eV below the conduction-band bottom. It takes more than one electron at once, but there the charge +1 lies 0.02 eV higher, so near that a negative U isn't shown. (0/−1) lies 2.13 eV above the valence-band top and 2.42 eV below the conduction-band bottom. (−1/−2) isn't settled, and came out 2.38 eV above the valence-band top and 2.17 eV below the conduction-band bottom. (−2/−3) isn't settled, and came out 2.97 eV above the valence-band top and 1.58 eV below the conduction-band bottom.", "Counting from the valence-band top, the study from r²SCAN+rVV10's energies, in the same gap, has (+2/0) at 1.57 eV; (0/−1) at 1.94 eV; (−1/−2) at 2.18 eV; (−2/−3) at 2.80 eV. Not all of that study's levels are settled.", "At a charge of 0, with one unpaired electron and 81% of the atoms' spin on one Cu, it has 4 O at 1.86 to 2.09 Å, and one O atom has moved 1.3 Å towards it. At a charge of +2, with one unpaired electron and 74% of the atoms' spin on one Cu, it has 4 O at 1.90 to 1.96 Å. At a charge of −1, it has 4 O at 1.91 to 2.17 Å, and one O atom has moved 1.1 Å towards it. At a charge of −2, with one unpaired electron and 74% of the atoms' spin on one Cu, it has 4 O at 1.86 to 2.08 Å, and 2 O atoms have moved 1.1 to 1.3 Å off their sites. At a charge of −3, it has 2 O at 1.87 to 1.92 Å, and 2 O atoms have moved 1.0 to 1.2 Å off their sites.", "At a charge of −3, HSE06 leaves a force of 0.9 eV/Å, net of any in the perfect cell, on an atom, so that state might gain up to some tenths of an eV by relaxing.", "HSE06 often makes so wide a gap too narrow, by a few tenths of an eV or, in the widest, by over 2 eV, so levels may lie further from one edge or both than is given, and one just inside the true gap may be missed."], "on_the_method": {"known_error": "This sort of defect wasn't checked systematically, but donors' levels deeper than 0.1 eV were 0.3 eV from measured ones on average, and anion vacancies' 0.5 eV."}}, "run_times": {"this_property": ["Our DFT code, r²SCAN single point, 2 runs (20 atoms): 11 s (45 k-points) and 34 s (144 k-points) on 4 vCPUs (Intel Xeon).", "Our DFT code, r²SCAN single point with band energies, 2 runs (20 atoms, 45 k-points): 14 s (bands at 47 k-points) and 17 s (bands at 64 k-points) on 16 vCPUs (AMD EPYC).", "Our DFT code, r²SCAN single point with band energies, 2 runs (20 atoms): 16 s (72 k-points, bands at 4 k-points) and 23 s (45 k-points, bands at 10 k-points) on 4 vCPUs (AMD EPYC).", "Our DFT code, HSE06 single point with band energies (20 atoms, 24 k-points, bands at 4 k-points): 1.8 min on 16 vCPUs (AMD EPYC).", "Our DFT code, r²SCAN DFPT Γ-point phonons, permittivity and Born charges with their ground state (20 atoms, 45 k-points, further k-points of its own for the field's response): 56 s on 16 vCPUs (AMD EPYC).", "pydefect, finite-size charge corrections, 26 runs: 2 to 3 s each on 4 vCPUs, summing to 57 s.", "Its runs, timed or not, include those on the perfect crystal, and the semilocal search for the defect's structures."]}}